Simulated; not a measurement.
{"formula": "CrVSe3", "space_group": "P2_1/m", "property": "band gap", "method": {"name": "HSE06, without phonons or spin–orbit coupling", "program": "dft", "known_error": "In our tests on 44 magnetic insulators of 3d metals, HSE06 missed the measured gap, mostly an edge of absorption, by 0.7 eV on average, and was usually too wide."}, "notes": ["Whether the gap is direct is judged in the zone of the magnetic cell, which is twice as large as the crystal's primitive cell and folds its bands.", "HSE06 can open a false gap in a magnetic chalcogenide, pnictide or intermetallic compound of V, Cr, Fe, Co or Ni that is really a metal, or make a real gap far too wide: in one of our tests three times the measured one.", "The remaining notes are on the crystal's structure and ground state.", "r²SCAN can choose the wrong magnetic order, or give one to a crystal that really has none."], "values": {"band_gap_eV": 0.94, "gap_type": "indirect", "least_direct_gap_eV": 1.02}, "structure": {"cell": {"a": 6.422, "b": 3.653, "c": 8.931, "beta": 104.84}, "sites": [["Cr", "2e", 0.2342, 0.25, 0.4903], ["V", "2e", 0.3846, 0.25, 0.8588], ["Se", "2e", 0.5325, 0.25, 0.3399], ["Se", "2e", 0.7563, 0.25, 1.0027], ["Se", "2e", 0.9845, 0.25, 0.6647]], "relaxed_in": "r²SCAN", "starting_structure": "a calculated one from the Alexandria database"}, "ground_state": {"method": "r²SCAN", "program": "dft", "energy_above_hull_meV_per_atom": 17, "band_gap_eV": 0.43, "magnetic_order": "antiferromagnetic"}, "run_times": {"this_property": ["HSE06 single point with band energies, 2 runs (20 atoms, 18 k-points, bands at 9 k-points, spin-polarised): 94 s to 2.0 min each on 16 vCPUs (AMD EPYC).", "PBEsol+U single point, 6 runs (20 atoms, 8 k-points, spin-polarised): 9 to 15 s each on 4 vCPUs (AMD EPYC), summing to 72 s.", "PBEsol+U search for the lowest filling of the orbitals (20 atoms, 8 k-points, spin-polarised, light settings): 61 s on 4 vCPUs (AMD EPYC).", "Together these used 66 vCPU-minutes."]}}